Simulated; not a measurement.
{"formula": "Ca2HfRh4As3", "space_group": "P-4m2", "property": "orbital make-up of the electronic states", "method": {"name": "r²SCAN, with Löwdin's projections of the states", "program": "our DFT code", "known_error": "In our tests on 61 crystals, our DFT code and VASP agreed within 0.05 eV on a centre and 1 point on a share nine times in ten, but another choice of orbitals often changes a share by 10 to 60% of itself, and typically moves a centre by 0.1 eV, or by 0.3 for an early metal's d and 0.7 for a metal's p."}, "notes": ["Our DFT code projects the states on free atoms' orbitals, made orthogonal by Löwdin's method, and our own script averages over energy, so counts and shares are approximate.", "A shell's centre is the mean energy of the middle 80% of its filled states, over all its element's atoms, and its marks are the means around their 10% and 90% points. Its count includes its share of the bonds, so a formally empty shell has one too.", "Energies are from the Fermi level, and states are counted down to −12 eV, or −17 for Hf 5d, As 4s and As 4p. A shell may have gaps between its marks, so its centre is a mean and needn't be a level. Weight in a distant band can pull a mark far out, and the centre too.", "Densities of states are of both spins, and are converged to about 5%, except beside narrow peaks and in dips. Those at the Fermi level are averaged over about 0.1 eV, so beside a steep edge they take in its tail.", "The rest of the states lies in shells that aren't named, such as most elements' outer s, or in no orbital, as between the atoms. Most metals' empty p shells aren't projected on, so their neighbours' counts and shares take in part of that weight.", "The empty d shell of Ca is projected on for the shares, and not for the counts.", "The d shell of Ca is wide enough to take in part of the neighbours' states, so its weight at the Fermi level can be too high.", "These states are calculated without spin–orbit coupling, which would split Hf 5d."], "values": {"filled_shells": {"Hf 5d": {"electrons_per_atom": 3.0, "centre_eV": -3.05, "lower_mark_eV": -6.8, "upper_mark_eV": -0.5}, "Rh 4d": {"electrons_per_atom": 8.4, "centre_eV": -2.89, "lower_mark_eV": -5.0, "upper_mark_eV": -1.2}, "As 4s": {"electrons_per_atom": 1.6, "centre_eV": -12.15, "lower_mark_eV": -12.6, "upper_mark_eV": -7.8}, "As 4p": {"electrons_per_atom": 3.8, "centre_eV": -4.37, "lower_mark_eV": -6.0, "upper_mark_eV": -1.0}}, "states_at_the_fermi_level_per_eV_per_atom": 0.39, "mean_states_per_eV_per_atom_in_ranges_from_the_fermi_level": {"−1.5 to 0 eV": 0.5, "−0.3 to 0 eV": 0.44, "0 to 0.3 eV": 0.44, "0 to 1.5 eV": 0.48}, "shares_at_the_fermi_level_percent": {"Rh 4d": 36, "As 4p": 21, "Hf 5d": 16, "Ca 3d": 12, "As 4s": 2, "the rest": 13}, "states_at_the_fermi_level_per_eV_per_atom_of_its_element": {"Ca 3d": 0.24, "Hf 5d": 0.61, "Rh 4d": 0.35, "As 4s": 0.028, "As 4p": 0.27}}, "structure": {"cell": {"a": 4.073, "c": 11.003}, "sites": [["Ca", "2g", 0, 0.5, 0.268], ["Hf", "1a", 0, 0, 0], ["Rh", "1c", 0.5, 0.5, 0.5], ["Rh", "1d", 0, 0, 0.5], ["Rh", "2g", 0, 0.5, 0.8526], ["As", "1b", 0.5, 0.5, 0], ["As", "2g", 0, 0.5, 0.6313]], "relaxed_in": "r²SCAN", "starting_structure": "a calculated one from the Alexandria database"}, "ground_state": {"method": "r²SCAN", "program": "our DFT code", "energy_above_hull_meV_per_atom": 79, "magnetic_order": "none"}, "notes_on_the_results": {"notes": ["Within 1.5 eV of the Fermi level the density of states, per eV and atom and averaged over about 0.1 eV, is highest (0.76) at −0.55 eV. Within 1.5 eV of the Fermi level it is lowest (0.34) at +1.00 eV."]}, "run_times": {"this_property": ["Our DFT code, r²SCAN single point with density of states, 2 runs (10 atoms, 324 k-points, 1,536-point k-mesh for the density of states): 41 to 43 s each on 16 vCPUs (AMD EPYC).", "Of these, the runs added for the analysis of the shells (methods run: r²SCAN) used 11 vCPU-minutes.", "Of these, the runs added for the analysis of the Fermi level (methods run: r²SCAN) used 11 vCPU-minutes.", "A calculation may also rest on runs that weren't added for it."]}}